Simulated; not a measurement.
{"formula": "Mn2Rh2O7", "space_group": "Fd-3m", "property": "orbital make-up of the electronic states", "method": {"name": "r²SCAN+U (U = 1.7 eV on Mn), with Löwdin's projections of the states", "program": "our DFT code", "known_error": "In our tests on eleven compounds of Cr to Ni, VASP's U, which acts on other orbitals than our DFT code's, gave the d states 1 to 9 points more of the valence edge, in one made the lowest empty state another band's, and moved the d states' centre up by up to 0.4 eV and the anion's p down by up to 0.6 in the five where those were compared, while another choice of orbitals often changes a share by 10 to 60% of itself."}, "notes": ["Our DFT code projects the states on free atoms' orbitals, made orthogonal by Löwdin's method, and our own script averages over energy, so counts and shares are approximate.", "A shell's centre is the mean energy of the middle 80% of its filled states, over all its element's atoms, and its marks are the means around their 10% and 90% points. Its count includes its share of the bonds, so a formally empty shell has one too.", "What a shell has below the lowest energy that is counted, as in the 2s bands of N, O and F, is left out, so its count can be short.", "Energies are from the Fermi level, and states are counted down to −12 eV. A shell may have gaps between its marks, so its centre is a mean and needn't be a level. Weight in a distant band can pull a mark far out, and the centre too.", "The U lowers the filled states of the shell that it acts on and raises the empty ones, so these figures depend on its size.", "Densities of states are of both spins, and are converged to about 5%, except beside narrow peaks and in dips. Those at the Fermi level are averaged over about 0.1 eV, so beside a steep edge they take in its tail.", "The rest of the states lies in shells that aren't named, such as most elements' outer s, or in no orbital, as between the atoms. Most metals' empty p shells aren't projected on, so their neighbours' counts and shares take in part of that weight.", "The remaining notes are on the crystal's structure and ground state.", "r²SCAN+U can choose the wrong magnetic order, or give one to a crystal that really has none."], "caution": "The crystal's structure or ground state is in some doubt; see the notes after the results.", "values": {"filled_shells": {"Mn 3d": {"electrons_per_atom": 5.0, "centre_eV": -3.3, "lower_mark_eV": -5.3, "upper_mark_eV": -1.2}, "Rh 4d": {"electrons_per_atom": 6.8, "centre_eV": -3.5, "lower_mark_eV": -7.1, "upper_mark_eV": -0.6}, "O 2p": {"electrons_per_atom": 4.9, "centre_eV": -3.76, "lower_mark_eV": -6.7, "upper_mark_eV": -1.0}}, "states_at_the_fermi_level_per_eV_per_atom": 0.46, "mean_states_per_eV_per_atom_in_ranges_from_the_fermi_level": {"−1.5 to 0 eV": 0.73, "−0.3 to 0 eV": 0.4, "0 to 0.3 eV": 0.31, "0 to 1.5 eV": 0.24}, "shares_at_the_fermi_level_percent": {"O 2p": 47, "Rh 4d": 36, "Mn 3d": 13, "the rest": 4}, "states_at_the_fermi_level_per_eV_per_atom_of_its_element": {"Mn 3d": 0.32, "Rh 4d": 0.91, "O 2p": 0.34}}, "structure": {"origin_choice": 2, "cell": {"a": 9.756}, "sites": [["Mn", "16c", 0, 0, 0], ["Rh", "16d", 0.5, 0.5, 0.5], ["O", "8a", 0.125, 0.125, 0.125], ["O", "48f", 0.4092, 0.125, 0.125]], "relaxed_in": "r²SCAN+U (U = 1.7 eV on Mn)", "starting_structure": "a calculated one from the Alexandria database"}, "ground_state": {"method": "r²SCAN+U", "program": "our DFT code", "energy_above_hull_meV_per_atom": 152, "magnetic_order": "ferrimagnetic"}, "notes_on_the_results": {"notes": ["Within 1.5 eV of the Fermi level the density of states, per eV and atom and averaged over about 0.1 eV, is highest (1.10) at −1.00 eV. Within 1.5 eV of the Fermi level it is lowest (0.041) at the upper end of that range.", "The remaining notes are on the crystal's structure and ground state.", "The electrons with a U may settle in several states, and this is the lowest that a search found in this cell.", "The crystal comes out as a metal with its U, which suits insulators: a U favours moments, and an order of charges or orbitals that would open a gap can be missed.", "The ground state leaves out spin–orbit coupling, which is strong on Rh, and can change or remove the moments, and with them the order and any gap."]}, "run_times": {"this_property": ["Our DFT code, r²SCAN+U single point with density of states (22 atoms, 7×7×7 k-mesh, 12×12×12 k-mesh for the density of states, spin-polarised): 50 s on 16 vCPUs (AMD EPYC)."]}}